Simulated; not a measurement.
{"formula": "Ca4Ti3O10", "space_group": "Pbca", "property": "band gap", "method": {"name": "HSE06, without phonons or spin–orbit coupling, but for the values that name the coupling", "program": "dft"}, "notes": ["HSE06's band edges were sought on its k-mesh, at points where the ground state's bands lie at or near their edges, and where its own levels pointed to a narrower gap. So a place that symmetry doesn't fix is usually taken from those bands, and is only rough.", "Coordinates of k are in the reciprocal axes of the conventional cell."], "structure": {"cell": {"a": 5.392, "b": 5.453, "c": 27.007}, "sites": [["Ca", "8c", 0.0056, 0.0391, 0.4304], ["Ca", "8c", 0.0073, 0.5408, 0.7949], ["Ti", "4a", 0, 0, 0], ["Ti", "8c", 0.0005, 0.0082, 0.8578], ["O", "8c", 0.0644, 0.5193, 0.2877], ["O", "8c", 0.0736, 0.5175, 0.5704], ["O", "8c", 0.2104, 0.7125, 0.1512], ["O", "8c", 0.2107, 0.7081, 0.8692], ["O", "8c", 0.2093, 0.7095, 0.9891]], "relaxed_in": "r²SCAN", "starting_structure": "a calculated one from the Materials Project"}, "values": {"band_gap_eV": 4.03, "gap_type": "indirect, but nearly direct", "valence_top_at": "near k = (0.46, 0.39, 0)", "conduction_bottom_at": "Γ", "least_direct_gap_eV": 4.04, "least_direct_gap_at": "Γ", "band_gap_with_spin_orbit_eV": 4.03}, "ground_state": {"method": "r²SCAN", "program": "dft", "energy_above_hull_meV_per_atom": 7, "band_gap_eV": 2.87, "magnetic_order": "none"}, "notes_on_the_results": {"notes": ["Spin–orbit coupling doesn't change the gap in r²SCAN on this structure, and so is taken not to change HSE06's."], "on_the_method": {"known_error": "In our tests on 35 oxides of early transition metals to which it gave over 4 eV, HSE06's gap was always wider than the measured one, mostly an edge of absorption, by 1.0 eV on average."}}, "run_times": {"this_property": ["HSE06 single point with band energies (68 atoms, 12 k-points, bands at 2 k-points): 69 s on 32 vCPUs (AMD EPYC).", "r²SCAN+SOC single point with band energies (68 atoms, 18 k-points, with a search for the band edges over many further k-points): 2.2 min on 16 vCPUs (AMD EPYC).", "Together these used 72 vCPU-minutes.", "Of these, the runs added for a study of the band edges with spin–orbit coupling (methods run: r²SCAN+SOC) used 35 vCPU-minutes.", "A calculation may also rest on runs that weren't added for it."]}}